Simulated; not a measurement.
{"formula": "Ba2Bi2O5", "space_group": "P2_1/c", "property": "shifts of the vibrations at Γ with pressure", "method": {"name": "harmonic modes at Γ, from force constants by perturbation theory in r²SCAN, in cells with 2% less and more volume, with the shape and atoms relaxed", "program": "The DFT code, with our own scripts for the modes and their slopes", "known_error": "In our tests on 14 insulators without moments, half of 62 measured slopes, all under 10 cm⁻¹ per GPa, were met within 0.4, and nine in ten within 1.1."}, "notes": ["A Grüneisen parameter is −d ln ν/d ln V, and a slope is that times the frequency over the bulk modulus, both at zero pressure and 0 K.", "Under 50 cm⁻¹ neither a Grüneisen parameter nor a slope counts as a value, since a small error in the forces can change them much.", "In our tests, two codes' Grüneisen parameters differed by up to 0.15 for lines above 170 cm⁻¹, and mostly by up to 0.4 for those from 90 to 150, and none under 90 was compared. For a line near 90 cm⁻¹ that pressure softens fast, they were −5.9 and −4.4.", "Polar modes are taken at their transverse frequencies.", "The cell's angles change too, so the axes' changes needn't add up to the volume's.", "The vibrations are calculated without spin–orbit coupling, which can shift them with such heavy atoms.", "The remaining notes are on the crystal's structure and ground state.", "With spin–orbit coupling a gap in r²SCAN is usually too narrow, so it needn't be nearer the real one than the gap without."], "caution": "The crystal's structure or ground state is in some doubt; see the notes after the results.", "values": {"highest_mode_slope_cm-1_per_GPa": 5.7, "highest_mode_gruneisen_parameter": 0.42, "least_gruneisen_parameter_of_modes_from_50_cm-1": -5.3, "modes": [{"frequency_cm-1": 42, "symmetry": "Au", "allowed_in": "infrared", "gruneisen_parameter": null, "slope_cm-1_per_GPa": null, "kinetic_energy_and_motion": "Bi 47%, Ba 45%"}, {"frequency_cm-1": 50, "symmetry": "Bg", "allowed_in": "Raman", "gruneisen_parameter": null, "slope_cm-1_per_GPa": null, "kinetic_energy_and_motion": "Ba 53%, Bi 42%"}, {"frequency_cm-1": 52, "symmetry": "Bu", "allowed_in": "infrared", "gruneisen_parameter": -5.3, "slope_cm-1_per_GPa": -6.3, "kinetic_energy_and_motion": "Bi 37%, Ba 36%, O 27%"}, {"frequency_cm-1": 62, "symmetry": "Au", "allowed_in": "infrared", "gruneisen_parameter": 1.4, "slope_cm-1_per_GPa": 2.0, "kinetic_energy_and_motion": "Ba 65%, Bi 28%"}, {"frequency_cm-1": 69, "symmetry": "Ag", "allowed_in": "Raman", "gruneisen_parameter": 2.5, "slope_cm-1_per_GPa": 4.0, "kinetic_energy_and_motion": "Bi 57%, Ba 39%"}, {"frequency_cm-1": 77, "symmetry": "Bg", "allowed_in": "Raman", "gruneisen_parameter": 0.6, "slope_cm-1_per_GPa": 1.1, "kinetic_energy_and_motion": "Bi 64%, Ba 31%"}, {"frequency_cm-1": 78, "symmetry": "Ag", "allowed_in": "Raman", "gruneisen_parameter": 1.3, "slope_cm-1_per_GPa": 2.3, "kinetic_energy_and_motion": "Ba 65%, Bi 32%"}, {"frequency_cm-1": 81, "symmetry": "Bu", "allowed_in": "infrared", "gruneisen_parameter": -0.1, "slope_cm-1_per_GPa": -0.2, "kinetic_energy_and_motion": "Bi 52%, Ba 42%"}, {"frequency_cm-1": 82, "symmetry": "Ag", "allowed_in": "Raman", "gruneisen_parameter": 0.8, "slope_cm-1_per_GPa": 1.4, "kinetic_energy_and_motion": "Ba 49%, Bi 47%"}, {"frequency_cm-1": 86, "symmetry": "Au", "allowed_in": "infrared", "gruneisen_parameter": 1.6, "slope_cm-1_per_GPa": 3.2, "kinetic_energy_and_motion": "Bi 45%, Ba 44%"}, {"frequency_cm-1": 91, "symmetry": "Bu", "allowed_in": "infrared", "gruneisen_parameter": 3.2, "slope_cm-1_per_GPa": 6.8, "kinetic_energy_and_motion": "Ba 46%, O 34%, Bi 20%"}, {"frequency_cm-1": 97, "symmetry": "Au", "allowed_in": "infrared", "gruneisen_parameter": 0.3, "slope_cm-1_per_GPa": 0.7, "kinetic_energy_and_motion": "Bi 51%, Ba 37%"}, {"frequency_cm-1": 103, "symmetry": "Bg", "allowed_in": "Raman", "gruneisen_parameter": 0.8, "slope_cm-1_per_GPa": 1.9, "kinetic_energy_and_motion": "Ba 77%, Bi 21%"}, {"frequency_cm-1": 106, "symmetry": "Ag", "allowed_in": "Raman", "gruneisen_parameter": 0.9, "slope_cm-1_per_GPa": 2.1, "kinetic_energy_and_motion": "Ba 49%, Bi 32%, O 19%"}, {"frequency_cm-1": 108, "symmetry": "Ag", "allowed_in": "Raman", "gruneisen_parameter": -2.7, "slope_cm-1_per_GPa": -6.7, "kinetic_energy_and_motion": "O 42%, Bi 39%, Ba 19%"}, {"frequency_cm-1": 113, "symmetry": "Ag", "allowed_in": "Raman", "gruneisen_parameter": 0.8, "slope_cm-1_per_GPa": 2.1, "kinetic_energy_and_motion": "Bi 51%, Ba 41%"}, {"frequency_cm-1": 117, "symmetry": "Bu", "allowed_in": "infrared", "gruneisen_parameter": -2.1, "slope_cm-1_per_GPa": -5.7, "kinetic_energy_and_motion": "O 69%, Ba 21%"}, {"frequency_cm-1": 118, "symmetry": "Au", "allowed_in": "infrared", "gruneisen_parameter": 1.1, "slope_cm-1_per_GPa": 3.0, "kinetic_energy_and_motion": "Ba 54%, Bi 32%"}, {"frequency_cm-1": 121, "symmetry": "Bg", "allowed_in": "Raman", "gruneisen_parameter": 1.1, "slope_cm-1_per_GPa": 3.2, "kinetic_energy_and_motion": "Ba 50%, Bi 46%"}, {"frequency_cm-1": 137, "symmetry": "Bg", "allowed_in": "Raman", "gruneisen_parameter": 0.3, "slope_cm-1_per_GPa": 0.9, "kinetic_energy_and_motion": "Bi 55%, Ba 29%, O 16%"}, {"frequency_cm-1": 141, "symmetry": "Bg", "allowed_in": "Raman", "gruneisen_parameter": 0.8, "slope_cm-1_per_GPa": 2.7, "kinetic_energy_and_motion": "Ba 53%, Bi 44%"}, {"frequency_cm-1": 142, "symmetry": "Bu", "allowed_in": "infrared", "gruneisen_parameter": 0.8, "slope_cm-1_per_GPa": 2.6, "kinetic_energy_and_motion": "Ba 54%, Bi 29%, O 16%"}, {"frequency_cm-1": 146, "symmetry": "Au", "allowed_in": "infrared", "gruneisen_parameter": -0.2, "slope_cm-1_per_GPa": -0.5, "kinetic_energy_and_motion": "O 84%"}, {"frequency_cm-1": 147, "symmetry": "Ag", "allowed_in": "Raman", "gruneisen_parameter": -0.7, "slope_cm-1_per_GPa": -2.4, "kinetic_energy_and_motion": "O 44%, Ba 34%, Bi 23%"}, {"frequency_cm-1": 157, "symmetry": "Au", "allowed_in": "infrared", "gruneisen_parameter": 1.6, "slope_cm-1_per_GPa": 6.0, "kinetic_energy_and_motion": "O 96%"}, {"frequency_cm-1": 162, "symmetry": "Bu", "allowed_in": "infrared", "gruneisen_parameter": 0.7, "slope_cm-1_per_GPa": 2.7, "kinetic_energy_and_motion": "O 78%"}, {"frequency_cm-1": 172, "symmetry": "Bg", "allowed_in": "Raman", "gruneisen_parameter": 0.51, "slope_cm-1_per_GPa": 2.0, "kinetic_energy_and_motion": "O 94%"}, {"frequency_cm-1": 175, "symmetry": "Au", "allowed_in": "infrared", "gruneisen_parameter": 1.36, "slope_cm-1_per_GPa": 5.5, "kinetic_energy_and_motion": "O 82%"}, {"frequency_cm-1": 192, "symmetry": "Bu", "allowed_in": "infrared", "gruneisen_parameter": 0.69, "slope_cm-1_per_GPa": 3.1, "kinetic_energy_and_motion": "O 86%"}, {"frequency_cm-1": 197, "symmetry": "Bu", "allowed_in": "infrared", "gruneisen_parameter": 1.71, "slope_cm-1_per_GPa": 7.7, "kinetic_energy_and_motion": "O 89%; stretches Bi–O"}, {"frequency_cm-1": 236, "symmetry": "Ag", "allowed_in": "Raman", "gruneisen_parameter": 0.49, "slope_cm-1_per_GPa": 2.7, "kinetic_energy_and_motion": "O 95%"}, {"frequency_cm-1": 238, "symmetry": "Au", "allowed_in": "infrared", "gruneisen_parameter": 0.47, "slope_cm-1_per_GPa": 2.6, "kinetic_energy_and_motion": "O 94%"}, {"frequency_cm-1": 255, "symmetry": "Bg", "allowed_in": "Raman", "gruneisen_parameter": -0.18, "slope_cm-1_per_GPa": -1.1, "kinetic_energy_and_motion": "O 88%"}, {"frequency_cm-1": 257, "symmetry": "Ag", "allowed_in": "Raman", "gruneisen_parameter": 0.7, "slope_cm-1_per_GPa": 4.1, "kinetic_energy_and_motion": "O 94%"}, {"frequency_cm-1": 282, "symmetry": "Bu", "allowed_in": "infrared", "gruneisen_parameter": 0.48, "slope_cm-1_per_GPa": 3.1, "kinetic_energy_and_motion": "O 89%"}, {"frequency_cm-1": 295, "symmetry": "Au", "allowed_in": "infrared", "gruneisen_parameter": 0.49, "slope_cm-1_per_GPa": 3.3, "kinetic_energy_and_motion": "O 94%"}, {"frequency_cm-1": 311, "symmetry": "Bg", "allowed_in": "Raman", "gruneisen_parameter": 1.42, "slope_cm-1_per_GPa": 10.2, "kinetic_energy_and_motion": "O 99%; stretches Bi–O"}, {"frequency_cm-1": 320, "symmetry": "Bu", "allowed_in": "infrared", "gruneisen_parameter": 0.18, "slope_cm-1_per_GPa": 1.4, "kinetic_energy_and_motion": "O 98%"}, {"frequency_cm-1": 323, "symmetry": "Ag", "allowed_in": "Raman", "gruneisen_parameter": 0.62, "slope_cm-1_per_GPa": 4.6, "kinetic_energy_and_motion": "O 97%"}, {"frequency_cm-1": 330, "symmetry": "Au", "allowed_in": "infrared", "gruneisen_parameter": 0.64, "slope_cm-1_per_GPa": 4.8, "kinetic_energy_and_motion": "O 98%"}, {"frequency_cm-1": 344, "symmetry": "Bg", "allowed_in": "Raman", "gruneisen_parameter": 0.38, "slope_cm-1_per_GPa": 3.0, "kinetic_energy_and_motion": "O 95%"}, {"frequency_cm-1": 410, "symmetry": "Au", "allowed_in": "infrared", "gruneisen_parameter": 0.69, "slope_cm-1_per_GPa": 6.5, "kinetic_energy_and_motion": "O 99%; stretches Bi–O"}, {"frequency_cm-1": 455, "symmetry": "Bu", "allowed_in": "infrared", "gruneisen_parameter": 0.32, "slope_cm-1_per_GPa": 3.4, "kinetic_energy_and_motion": "O 97%; stretches Bi–O"}, {"frequency_cm-1": 483, "symmetry": "Ag", "allowed_in": "Raman", "gruneisen_parameter": 0.68, "slope_cm-1_per_GPa": 7.5, "kinetic_energy_and_motion": "O 94%; stretches Bi–O"}, {"frequency_cm-1": 492, "symmetry": "Bu", "allowed_in": "infrared", "gruneisen_parameter": 0.63, "slope_cm-1_per_GPa": 7.1, "kinetic_energy_and_motion": "O 95%; stretches Bi–O"}, {"frequency_cm-1": 501, "symmetry": "Bg", "allowed_in": "Raman", "gruneisen_parameter": 0.59, "slope_cm-1_per_GPa": 6.8, "kinetic_energy_and_motion": "O 94%; stretches Bi–O"}, {"frequency_cm-1": 514, "symmetry": "Au", "allowed_in": "infrared", "gruneisen_parameter": 0.48, "slope_cm-1_per_GPa": 5.6, "kinetic_energy_and_motion": "O 95%; stretches Bi–O"}, {"frequency_cm-1": 580, "symmetry": "Au", "allowed_in": "infrared", "gruneisen_parameter": 0.37, "slope_cm-1_per_GPa": 5.0, "kinetic_energy_and_motion": "O 96%; stretches Bi–O"}, {"frequency_cm-1": 581, "symmetry": "Bu", "allowed_in": "infrared", "gruneisen_parameter": 0.44, "slope_cm-1_per_GPa": 5.9, "kinetic_energy_and_motion": "O 96%; stretches Bi–O"}, {"frequency_cm-1": 586, "symmetry": "Bg", "allowed_in": "Raman", "gruneisen_parameter": 0.48, "slope_cm-1_per_GPa": 6.5, "kinetic_energy_and_motion": "O 96%; stretches Bi–O"}, {"frequency_cm-1": 596, "symmetry": "Ag", "allowed_in": "Raman", "gruneisen_parameter": 0.42, "slope_cm-1_per_GPa": 5.7, "kinetic_energy_and_motion": "O 95%; stretches Bi–O"}], "bulk_modulus_GPa": 44, "percent_change_of_axes_for_1_percent_of_volume": {"a": 0.39, "b": -0.02, "c": 0.63}}, "structure": {"cell": {"a": 7.415, "b": 7.543, "c": 6.167, "beta": 100.4}, "sites": [["Ba", "4e", 0.3664, 0.0759, 0.2243], ["Bi", "4e", 0.1293, 0.6199, 0.2298], ["O", "2a", 0, 0, 0], ["O", "4e", 0.3089, 0.7313, 0.961], ["O", "4e", 0.3138, 0.0874, 0.7567]], "relaxed_in": "r²SCAN", "starting_structure": "a calculated one from the Materials Project"}, "ground_state": {"method": "r²SCAN", "program": "dft", "energy_above_hull_meV_per_atom": 0, "magnetic_order": "none"}, "notes_on_the_results": {"notes": ["A separate calculation of its harmonic spectrum, by frozen waves, found no imaginary mode at its own wavevectors.", "The remaining notes are on the crystal's structure and ground state.", "Learned potentials relaxed some other structures of this formula and put them higher, and DFT didn't calculate them, so one may still be lower.", "Without spin–orbit coupling, a wide gap in r²SCAN of an oxide of Bi is typically within about 10% of the measured edge of absorption."]}, "run_times": {"this_property": ["r²SCAN relaxation in a fixed cell, 9 runs (18 atoms, 120 k-points): from 21 s (3 steps) to 35 s (6 steps) on 16 vCPUs (AMD EPYC), summing to 4.2 min.", "r²SCAN DFPT Γ-point phonons with their ground state, 3 runs (18 atoms, 48 k-points): 56 to 59 s each on 16 vCPUs (AMD EPYC), summing to 2.9 min.", "Together these used 1.9 vCPU-hours."]}}